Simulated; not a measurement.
{"formula": "KY(TeO3)2", "space_group": "Pnma", "property": "the gap in a hybrid made for molecules, with unscreened exchange at long range", "method": {"name": "a long-range corrected hybrid, starting from the crystal as relaxed in r²SCAN", "program": "dft", "settings": {"hybrid": "LC-wPBE"}, "run_in": "LC-ωPBE", "as_run": ["The DFT code calculated the crystal as relaxed in r²SCAN, with no atom moved, in LC-ωPBE, which has no exact exchange at short range and 100% at long range, on PBE."], "in_general": "CAM-B3LYP (Yanai et al., 2004) and LC-ωPBE (Vydrov and Scuseria, 2006) lack a crystal's screening. Spin–orbit coupling and zero-point motion are left out. Allowing for those, in our tests CAM-B3LYP's gaps were 1 to 3 eV too wide in semiconductors and main-group oxides, and LC-ωPBE's 4 to 5, reaching 5 and 7 with partly filled d shells. CAM-B3LYP was within about 1 eV in alkali halides and alkaline-earth fluorides. The DFT code gives the levels and the moments. Our own scripts find the band edges, taking levels between the k-mesh's points from a like hybrid of shorter range."}, "notes": ["The DFT code calculated the crystal as relaxed in r²SCAN, with no atom moved, in LC-ωPBE, which has no exact exchange at short range and 100% at long range, on PBE."], "values": {"band_gap_by_LC-ωPBE_in_eV": 9.33}, "structure": {"cell": {"a": 13.617, "b": 6.013, "c": 8.601}, "sites": [["K", "4c", 0.1277, 0.25, 0.002], ["Y", "4c", 0.4086, 0.25, 0.7882], ["Te", "4c", 0.1975, 0.25, 0.5055], ["Te", "4c", 0.4205, 0.25, 0.2205], ["O", "4c", 0.3318, 0.25, 0.5534], ["O", "4c", 0.4791, 0.25, 0.0242], ["O", "8d", 0.0099, 0.5135, 0.8065], ["O", "8d", 0.2012, 0.0106, 0.368]], "relaxed_in": "r²SCAN", "starting_structure": "a measured one from the Crystallography Open Database"}, "notes_on_the_results": {"notes": ["Band gap (LC-ωPBE): 9.33 eV, direct, at Γ. r²SCAN's own gap is 3.45 eV, and direct."]}, "run_times": {"this_calculation": ["LC-ωPBE single point (40 atoms, 8 k-points): 2.4 min on 16 vCPUs (AMD EPYC).", "The DFT code, double-range-separated hybrid single point with band energies (40 atoms, 8 k-points, bands at 4 k-points): 6.2 min on 16 vCPUs (Intel Xeon).", "Together these used 2.3 vCPU-hours."]}}